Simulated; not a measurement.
{"formula": "Co2Ni5Ir2", "space_group": "P-1", "property": "magnetic ground state among collinear orders", "method": {"name": "r²SCAN", "program": "dft", "known_error": "On metals of V to Ni other than oxides and halides in our tests, it told rightly whether a magnet has a net moment or is an antiferromagnet in 82 of 96, made strong magnets' net moments 14% too large on average, and gave moments to 13 of 22 that have no magnetic order. Its competing phases and elements may have used any of our builds. Put on one zero, their energies agreed within 0.13 meV per atom in nine of ten, but about one magnetic run in fifty ended in another state."}, "notes": ["The moments are spins alone, and a site's is that within a sphere whose radius is about 0.4 of its atom's shortest bond.", "A label such as Ni1 counts that element's sites, in the structure's order.", "The values with spin–orbit coupling rest on a further run, with no atom moved and the spins started along c. All the others leave it out.", "Moments that are too large can reverse the polarisation's sign, as they do in iron.", "r²SCAN puts the magnetic metals Cr, Fe and Co too low in energy beside many of their compounds, so one that has been made can seem unstable, most of all where that element is among its competing phases.", "In our tests r²SCAN made most magnetic metals' net moments too large, a few by over half. A weak moment can be several times too large, and even a large one may not be real."], "caution": "Some of these results are doubtful; see the notes after them.", "structure": {"cell": {"a": 4.387, "b": 4.425, "c": 5.664, "alpha": 82.62, "beta": 74.99, "gamma": 80.03}, "sites": [["Co", "2i", 0.3368, 0.6651, 0.6723], ["Ni", "1a", 0, 0, 0], ["Ni", "2i", 0.2251, 0.4492, 0.1028], ["Ni", "2i", 0.4467, 0.8898, 0.2137], ["Ir", "2i", 0.117, 0.2211, 0.5583]], "relaxed_in": "r²SCAN", "starting_structure": "a calculated one from the Alexandria database"}, "values": {"magnetic_order": "ferromagnetic", "kind_of_order_is_decided_in_this_method": true, "net_moment_μB_per_formula_unit": 8.69, "magnetisation_T": 0.97, "site_moments_μB": {"Co": 2.0, "Ni1": 0.87, "Ni2": 0.87, "Ni3": 0.79, "Ir": 0.54}, "spin_polarisation_at_fermi_level_percent": -55, "with_spin_orbit": {"sizes_of_spin_moments_μB": {"Co": 1.98, "Ni": 0.82, "Ir": 0.5}, "net_spin_moment_μB_per_formula_unit": 8.5}, "without_it_on_the_same_k_points": {"sizes_of_spin_moments_μB": {"Co": 2.0, "Ni": 0.83, "Ir": 0.53}, "net_spin_moment_μB_per_formula_unit": 8.65}, "list_of_orders": [{"order": "parallel spins", "energy_meV_per_magnetic_atom": 0}, {"order": "spins opposed in none of the Ni3–Ni3 pairs at 2.45 Å, half of the Co–Ni2 pairs at 2.46 Å, half of the Ni2–Ni2 pairs at 2.49 Å, none of the Co–Ni2 pairs at 2.52 Å and none of the Co–Co pairs at 2.56 Å (0.2 to 0.8 μB on Ni)", "energy_meV_per_magnetic_atom": 46}, {"order": "spins opposed in none of the Ni3–Ni3 pairs at 2.45 Å, none of the Co–Ni2 pairs at 2.46 Å, none of the Ni2–Ni2 pairs at 2.49 Å, none of the Co–Ni2 pairs at 2.52 Å and all of the Co–Co pairs at 2.56 Å", "energy_meV_per_magnetic_atom": 50}, {"order": "spins opposed in all of the Ni3–Ni3 pairs at 2.45 Å, none of the Co–Ni2 pairs at 2.46 Å, half of the Ni2–Ni2 pairs at 2.49 Å, all of the Co–Ni2 pairs at 2.52 Å and none of the Co–Co pairs at 2.56 Å (0.4 to 0.8 μB on Ni)", "energy_meV_per_magnetic_atom": 70}]}, "ground_state": {"method": "r²SCAN", "program": "dft", "energy_above_hull_meV_per_atom": 43}, "notes_on_the_results": {"notes": ["By their coarse meshes of k-points, the list's energies can be several meV off.", "The polarisation is averaged over about 0.1 eV, and is negative since it favours the minority spin.", "This is the lowest state found from 38 collinear starts. The list's distances and energies, per Co or Ni atom, are from rougher runs with fewer k-points, on the structure relaxed from parallel spins. With the two compared states relaxed and with the full k-points, the best other state (spins opposed in none of the Ni3–Ni3 pairs at 2.45 Å, none of Co–Ni2 at 2.46 Å, none of Ni2–Ni2 at 2.49 Å, none of Co–Ni2 at 2.52 Å and all of Co–Co at 2.56 Å) lies 48 meV per Co or Ni atom higher. The list leaves out further states, from +74 up."]}}